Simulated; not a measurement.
{"formula": "RbTl2TaI8", "space_group": "P2/m", "property": "Bader charges", "method": {"name": "r²SCAN+rVV10, with Bader's analysis of the density", "program": "our DFT code", "known_error": "In our tests on over 100 crystals, our DFT code's and VASP's mean charges of an element differed by 0.01 e in the median, and by about 0.3 e at most, in perchlorates, where our DFT code's match a calculation with all the electrons."}, "notes": ["Sites are numbered by element in the order of the structure's list, and are given only where an element's atoms differ by 0.05 e or more.", "A Bader charge is not an oxidation state: in a salt it's usually smaller, and in an alloy it also counts how the atoms share the space.", "Our own script averages the atoms' charges, and gives any maximum of the density on a bond between two like atoms of a non-metal or metalloid to those atoms.", "The values leave out spin–orbit coupling.", "The remaining notes are on the crystal's structure and ground state.", "With spin–orbit coupling a gap in r²SCAN+rVV10 is usually too narrow, so it needn't be nearer the real one than the gap without."], "caution": "The crystal's structure or ground state is in some doubt; see the notes after the results.", "structure": {"cell": {"a": 6.831, "b": 10.245, "c": 7.856, "beta": 112.15}, "sites": [["Rb", "1a", 0, 0, 0], ["Tl", "2k", 0, 0.2297, 0.5], ["Ta", "1b", 0, 0.5, 0], ["I", "2m", 0.3253, 0, 0.7156], ["I", "2n", 0.23, 0.5, 0.7815], ["I", "4o", 0.2642, 0.3095, 0.2196]], "relaxed_in": "r²SCAN+rVV10", "starting_structure": "a calculated one from the Alexandria database"}, "values": {"mean_charges_e": {"Rb": 0.84, "Tl": 0.57, "Ta": 1.88, "I": -0.48}, "charges_of_unlike_sites_e": {"I1": -0.61, "I2": -0.41, "I3": -0.46}, "mean_basin_volumes_Å3": {"Rb": 31.1, "Tl": 32.6, "Ta": 14.5, "I": 49.2}}, "ground_state": {"method": "r²SCAN+rVV10", "program": "our DFT code", "energy_above_hull_meV_per_atom": 57, "magnetic_order": "none"}, "notes_on_the_results": {"notes": ["The remaining notes are on the crystal's structure and ground state.", "The crystal's strongest bonds, judged by their lengths, formed layers before its relaxation, and now form a three-dimensional network.", "At its size, the gap in r²SCAN+rVV10 is typically 20 to 40% too narrow, by our tests, and can be under half the real one."]}, "run_times": {"this_property": ["Our DFT code, r²SCAN+rVV10 single point with Bader charges (12 atoms, 72 k-points): 22 s on 16 vCPUs (Intel Xeon)."]}}